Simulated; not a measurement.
{"material": "amorphous SiO₂/largely crystalline HfO₂ with an oxide layer of Ra, at 3.6×10¹⁴ cations/cm²", "family": "thinner and thicker dipole layers between amorphous silica and largely crystalline hafnia", "design": {"dopant": "Ra", "codopant": null, "share": 50, "cations": 4}, "added_cations_1e14_per_cm2": {"Ra": 3.63}, "method": "Learned potentials made this structure. NEP89 quenched the two films, and PET-MAD relaxed them, and then, with every mass set to 25 u, melted the middle of the stack at 5000 K, held it at 3200 K for 4.5 ps, cooled it to 1400 K in 9 ps and then to 100 K, and relaxed it. r²SCAN at 500 eV (PAW, Γ point, dipole correction) then relaxed it for up to 12 steps, towards 0.12 eV/Å. Atoms tagged 0 stayed where the potentials put them, and those tagged 2 moved as one body. The undoped stacks' and crystalline oxides' values were calculated beforehand in the DFT code, with the same PAW files. A threshold shift is the vacuum step of a blank, which is the same stack with a layer of HfO₂, less this stack's. The blank's layer has as many cations as this one. What HSE06 adds to the blank is taken from a blank with eight. No cell was tested for whether bonds still join the silica to the hafnia.", "check_against_measurements": "At this dose the method failed its check. With La, Al and Y, mean shifts from the blank were 0.165 V off, where predicting no shift gives 0.166, though the three came out in the measured order. From the stack with no layer, which wasn't the check's zero, they were 0.05 V off. The measured values were interpolated or scaled from other doses, and the other elements and quantities are unchecked at this one. No measured shift was compared for Ra.", "limits": "There is no silicon channel, gate metal or fixed charge, and the layer was put at the interface by hand. The potentials have no explicit long-range electrostatics. PET-MAD's energies favour large dipoles more than r²SCAN's do, so it probably exaggerates differences between layers. The slab's free faces can set its gap. The melt's height is fixed by an assumed volume for each oxide, which the added thickness mostly repeats.", "note": "This is one small glass. Its step scatters from glass to glass by 0.6 to 1.2 V, depending on the layer, so only the mean of many is a prediction. A state's shares are as the DFT code divides it among the atoms, and another division would give other shares.", "zero_of_the_shifts": "The blank only adds HfO₂ to HfO₂, which should shift nothing, yet its vacuum step lies 0.21 ± 0.05 V from that of the stack with no layer, for an unknown cause. So the zero of these shifts is unsure by about that much, and those from the blank were mostly more negative than the measured ones.", "threshold_shift_of_all_cells_V": {"mean": -0.875, "standard_error": 0.082, "cells": 128, "mean_from_the_stack_with_no_layer": -0.662}, "r2SCAN": {"vacuum_step_hafnia_less_silica_eV": 1.306, "slab_gap_eV": 2.48, "highest_filled_state_shares": {"Si": 0.01, "O": 0.93, "Hf": 0.05, "Ra": 0.01}, "lowest_empty_state_shares": {"Si": 0.3, "O": 0.7, "Hf": 0.0, "Ra": 0.0}, "threshold_shift_V": -2.652, "largest_force_left_eV_per_angstrom": 0.103, "dopants": {"Ra": {"effective_coordination_number": 5.94, "oxygen_bond_angstrom": 2.838, "share_of_its_oxygens_on_Si": 0.3, "share_of_its_oxygens_on_Hf": 0.83}}, "Si_O_Si_bridges": 44, "oxygens_on_one_Si": 7, "O_O_bonds": 0}, "structure_from_the_learned_potentials": {"cell_angstrom": [10.5, 10.5, 28.0], "elements": "Si O Si O O Si Si O Si O O O O Si O Si O O O O Si O Si O O Si Si Si O O O O Si O O Si O O O Si O O O Si O Si O O O O O O O Si Si O O O O O O O Si Si Si O Si O O Si O O Hf Hf Hf Hf Hf O O O Hf Hf O Hf Hf O O O O O O Hf O O O O O O Hf Hf O Hf O O O O O O Hf O O O Hf O Hf O Hf Hf O O O O O Hf O Hf O O O O O Hf Hf O Hf Hf O O O O O O O O O Ra O O Ra O Ra Ra", "tags": "11110010100100000000010111100001010100101010001010110011000111111111001122212222211122112112121211111212111212122212112122121212122112212111212211111111", "positions_angstrom": [[7.003, 4.686, 9.06], [4.534, 2.553, 11.697], [1.096, 2.783, 11.819], [3.454, 8.111, 11.717], [0.617, 8.298, 5.637], [5.634, 7.336, 8.317], [5.071, 4.069, 11.434], [6.863, 6.361, 8.767], [3.235, 8.485, 13.324], [8.092, 10.269, 7.713], [0.619, 5.64, 5.772], [5.103, 8.074, 9.674], [3.835, 1.949, 5.146], [0.667, 4.243, 6.603], [4.625, 6.351, 7.491], [8.202, 0.136, 6.119], [4.425, 3.103, 7.388], [7.179, 9.641, 5.307], [0.771, 4.534, 8.201], [8.822, 2.155, 8.347], [4.677, 1.736, 8.226], [5.599, 4.329, 9.888], [8.435, 2.931, 6.98], [2.807, 9.054, 9.209], [8.046, 3.892, 10.123], [2.419, 5.474, 11.3], [3.619, 1.433, 10.973], [1.352, 7.004, 6.233], [7.817, 1.752, 5.996], [5.42, 7.312, 5.145], [9.778, 3.491, 6.28], [1.338, 6.47, 12.039], [3.579, 0.453, 5.79], [10.159, 2.498, 11.132], [2.006, 3.444, 6.17], [3.934, 8.915, 10.416], [9.753, 10.49, 5.638], [1.272, 7.04, 7.866], [2.475, 6.05, 9.764], [5.799, 8.831, 5.711], [4.268, 10.428, 10.938], [2.869, 7.014, 5.684], [2.105, 1.507, 11.557], [7.788, 0.97, 8.762], [6.238, 1.427, 8.55], [0.658, 9.84, 6.134], [6.174, 4.26, 12.589], [2.009, 0.063, 5.58], [10.299, 6.144, 10.003], [0.725, 9.852, 7.744], [8.071, 1.027, 10.352], [7.93, 2.372, 12.432], [3.978, 0.544, 7.368], [3.627, 3.347, 5.992], [0.046, 7.238, 11.252], [0.463, 8.507, 10.186], [5.976, 8.555, 7.304], [4.214, 4.76, 5.393], [7.401, 4.099, 7.503], [4.406, 9.498, 13.849], [3.464, 7.241, 14.362], [3.655, 1.914, 9.446], [7.031, 3.16, 13.549], [1.048, 5.821, 9.054], [8.556, 2.526, 10.953], [3.91, 5.175, 11.828], [1.287, 8.8, 8.856], [7.852, 4.108, 14.515], [4.566, 9.791, 5.229], [4.319, 6.324, 5.889], [1.066, 3.239, 13.364], [1.71, 4.049, 11.009], [6.931, 4.492, 21.323], [9.518, 2.738, 22.422], [4.268, 9.741, 22.414], [4.339, 7.024, 19.014], [9.52, 9.738, 22.419], [8.371, 0.992, 22.847], [5.522, 6.239, 20.838], [2.8, 6.24, 21.034], [1.684, 4.491, 21.325], [7.95, 6.143, 18.574], [4.216, 9.001, 18.685], [2.62, 3.024, 18.149], [9.517, 6.237, 22.421], [5.562, 4.494, 22.798], [7.92, 9.685, 17.585], [3.396, 3.25, 16.068], [0.312, 7.993, 22.788], [6.175, 2.846, 16.796], [9.407, 7.542, 12.265], [1.684, 7.992, 21.318], [4.174, 4.311, 18.604], [8.37, 4.491, 22.849], [0.42, 6.867, 16.826], [0.311, 4.487, 22.795], [6.444, 7.773, 19.13], [1.811, 1.111, 19.078], [1.63, 2.435, 15.141], [4.767, 1.627, 15.889], [4.173, 1.62, 18.003], [6.933, 7.986, 21.319], [4.495, 6.863, 17.131], [2.797, 2.743, 21.038], [0.982, 3.047, 16.931], [5.978, 2.112, 14.244], [1.749, 9.085, 13.545], [0.273, 2.733, 20.839], [5.65, 2.945, 18.677], [8.052, 6.237, 21.028], [9.42, 7.492, 18.961], [5.519, 2.749, 20.838], [6.935, 0.991, 21.32], [2.797, 9.742, 21.026], [9.37, 8.418, 17.094], [5.56, 0.993, 22.786], [6.153, 9.84, 18.444], [2.226, 9.684, 18.394], [8.371, 7.984, 22.847], [6.871, 4.515, 19.208], [8.047, 2.743, 21.033], [3.121, 7.995, 22.845], [6.744, 1.114, 19.195], [4.268, 2.743, 22.424], [9.775, 8.8, 15.128], [1.682, 0.991, 21.32], [2.702, 9.251, 16.505], [3.121, 0.99, 22.845], [2.033, 7.743, 19.169], [0.27, 9.742, 20.834], [5.562, 7.992, 22.79], [1.09, 9.8, 15.295], [4.592, 8.477, 15.672], [3.12, 4.494, 22.855], [4.27, 6.242, 22.424], [0.501, 6.136, 18.634], [5.52, 9.737, 20.831], [0.214, 1.04, 15.125], [1.646, 4.53, 19.2], [6.261, 7.782, 15.001], [0.277, 6.236, 20.841], [5.453, 10.244, 16.509], [0.311, 0.986, 22.793], [8.044, 9.738, 21.037], [2.888, 0.939, 15.128], [9.537, 1.96, 18.373], [0.406, 9.756, 17.452], [9.466, 4.863, 18.43], [7.533, 9.506, 13.693], [8.081, 6.752, 16.744], [5.422, 5.225, 15.337], [9.84, 5.896, 14.595]]}, "structure_after_r2SCAN": {"cell_angstrom": [10.5, 10.5, 28.0], "elements": "Si O Si O O Si Si O Si O O O O Si O Si O O O O Si O Si O O Si Si Si O O O O Si O O Si O O O Si O O O Si O Si O O O O O O O Si Si O O O O O O O Si Si Si O Si O O Si O O Hf Hf Hf Hf Hf O O O Hf Hf O Hf Hf O O O O O O Hf O O O O O O Hf Hf O Hf O O O O O O Hf O O O Hf O Hf O Hf Hf O O O O O Hf O Hf O O O O O Hf Hf O Hf Hf O O O O O O O O O Ra O O Ra O Ra Ra", "tags": "11110010100100000000010111100001010100101010001010110011000111111111001122212222211122112112121211111212111212122212112122121212122112212111212211111111", "positions_angstrom": [[7.014, 4.693, 9.064], [4.589, 2.579, 11.666], [1.144, 2.884, 11.759], [3.501, 8.138, 11.679], [0.617, 8.298, 5.637], [5.634, 7.336, 8.317], [5.109, 4.102, 11.421], [6.863, 6.361, 8.767], [3.356, 8.621, 13.288], [8.092, 10.269, 7.713], [0.619, 5.64, 5.772], [5.127, 8.107, 9.646], [3.835, 1.949, 5.146], [0.667, 4.243, 6.603], [4.625, 6.351, 7.491], [8.202, 0.136, 6.119], [4.425, 3.103, 7.388], [7.179, 9.641, 5.307], [0.771, 4.534, 8.201], [8.822, 2.155, 8.347], [4.677, 1.736, 8.226], [5.609, 4.328, 9.851], [8.435, 2.931, 6.98], [2.831, 9.062, 9.158], [8.084, 3.92, 10.079], [2.46, 5.523, 11.266], [3.643, 1.473, 10.967], [1.352, 7.004, 6.233], [7.817, 1.752, 5.996], [5.42, 7.312, 5.145], [9.778, 3.491, 6.28], [1.373, 6.502, 12.006], [3.579, 0.453, 5.79], [10.215, 2.553, 11.061], [2.006, 3.444, 6.17], [3.948, 8.945, 10.386], [9.753, 10.49, 5.638], [1.272, 7.04, 7.866], [2.51, 6.116, 9.726], [5.799, 8.831, 5.711], [4.275, 10.469, 10.855], [2.869, 7.014, 5.684], [2.132, 1.583, 11.535], [7.788, 0.97, 8.762], [6.238, 1.427, 8.55], [0.658, 9.84, 6.134], [6.255, 4.358, 12.5], [2.009, 0.063, 5.58], [10.314, 6.171, 9.989], [0.725, 9.852, 7.744], [8.109, 1.045, 10.338], [8.001, 2.436, 12.39], [3.978, 0.544, 7.368], [3.627, 3.347, 5.992], [0.071, 7.264, 11.246], [0.495, 8.534, 10.182], [5.976, 8.555, 7.304], [4.214, 4.76, 5.393], [7.401, 4.099, 7.503], [4.544, 9.648, 13.713], [3.62, 7.406, 14.329], [3.655, 1.948, 9.429], [7.144, 3.307, 13.487], [1.069, 5.813, 9.073], [8.61, 2.561, 10.919], [3.936, 5.193, 11.79], [1.308, 8.808, 8.858], [8.021, 4.257, 14.38], [4.566, 9.791, 5.229], [4.319, 6.324, 5.889], [1.169, 3.455, 13.255], [1.742, 4.114, 10.864], [7.168, 4.787, 21.224], [9.755, 3.033, 22.323], [4.505, 10.036, 22.315], [4.564, 7.362, 18.941], [9.758, 10.033, 22.32], [8.608, 1.287, 22.748], [5.759, 6.534, 20.74], [3.037, 6.536, 20.935], [1.921, 4.786, 21.227], [8.191, 6.414, 18.508], [4.449, 9.323, 18.571], [2.817, 3.291, 18.063], [9.754, 6.532, 22.322], [5.799, 4.789, 22.699], [8.155, 9.997, 17.456], [3.588, 3.484, 15.954], [0.549, 8.288, 22.689], [6.378, 3.062, 16.693], [9.422, 7.606, 12.22], [1.922, 8.287, 21.219], [4.393, 4.542, 18.477], [8.607, 4.786, 22.751], [0.676, 7.158, 16.754], [0.548, 4.782, 22.696], [6.676, 8.09, 19.035], [2.037, 1.4, 18.989], [1.809, 2.675, 15.053], [4.931, 1.853, 15.842], [4.384, 1.866, 17.918], [7.17, 8.281, 21.22], [4.703, 7.142, 17.076], [3.034, 3.038, 20.939], [1.189, 3.299, 16.832], [6.096, 2.279, 14.17], [1.886, 9.262, 13.454], [0.51, 3.028, 20.741], [5.877, 3.216, 18.58], [8.289, 6.532, 20.929], [9.652, 7.782, 18.879], [5.756, 3.044, 20.739], [7.172, 1.286, 21.221], [3.034, 10.037, 20.927], [9.592, 8.69, 17.019], [5.798, 1.288, 22.688], [6.398, 10.134, 18.329], [2.449, 9.977, 18.303], [8.608, 8.279, 22.748], [7.08, 4.797, 19.102], [8.284, 3.038, 20.934], [3.358, 8.29, 22.746], [6.978, 1.394, 19.098], [4.505, 3.038, 22.325], [9.996, 9.043, 15.06], [1.919, 1.286, 21.221], [2.905, 9.515, 16.417], [3.358, 1.285, 22.746], [2.283, 8.044, 19.077], [0.507, 10.037, 20.735], [5.799, 8.287, 22.692], [1.286, 10.05, 15.219], [4.793, 8.705, 15.597], [3.358, 4.79, 22.756], [4.507, 6.537, 22.325], [0.731, 6.413, 18.545], [5.757, 10.032, 20.732], [0.399, 1.288, 15.012], [1.898, 4.824, 19.095], [6.454, 8.025, 14.934], [0.514, 6.532, 20.742], [5.662, 10.476, 16.389], [0.548, 1.281, 22.695], [8.281, 10.034, 20.938], [3.049, 1.17, 15.025], [9.727, 2.142, 18.248], [0.626, 10.049, 17.36], [9.7, 5.154, 18.362], [7.767, 9.794, 13.72], [8.305, 7.019, 16.678], [5.637, 5.429, 15.335], [9.959, 6.094, 14.629]]}, "run_times": ["melt and quench of 2 cells with the learned potential PET-MAD, 64 runs (152 atoms): 1,861 to 4,522 s each on 4 vCPUs (AMD EPYC, Intel Xeon).", "r²SCAN relaxation, 128 runs (152 atoms): 225 to 1,373 s each on 16 vCPUs (AMD EPYC, Intel Xeon).", "HSE06 single point, 4 runs (152 atoms): 377 to 443 s each on 16 vCPUs (AMD EPYC)."]}